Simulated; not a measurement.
{"formula": "SrFe2(P2O7)2", "space_group": "P-1", "property": "relaxed structure and formation energy", "method": {"name": "r²SCAN+U (U = 2.5 eV on Fe)", "program": "dft", "known_error": "On oxides and halides with a U in our tests, it missed measured formation enthalpies by 0.03 eV per atom and volumes by 1% on average. Its competing phases and elements may have used any of our builds. Put on one zero, their energies agreed within 0.13 meV per atom in nine of ten, but about one magnetic run in fifty ended in another state."}, "notes": ["A learned potential took the relaxation's first steps, and DFT finished it. No distortion of lower symmetry was looked for, except any that an order of spins or orbitals brings, so the crystal may be unstable against one.", "The hull is built from a list of measured and predicted phases of these elements, in the same method. Most of those were relaxed by a learned potential and then loosely by DFT, which in a few left the potential's cell as it was.", "The energies of the metals with a U, and of O₂, F₂ and Cl₂, each have a shift that is fitted to measured formation enthalpies.", "A label such as Fe1 counts that element's sites, in the structure's order.", "The formation energy is relative to fcc Sr (ferromagnetic in r²SCAN, unlike the real metal; the moments lower that metal by about 8 meV per Sr atom), Fe's fitted energy, black P (measured enthalpies usually start from red P or else from white P, which lies higher) and O₂'s fitted energy.", "Our list of phases has no other structure of this formula, so none was compared.", "In our tests on oxides, the gap in r²SCAN with a U missed measured ones by 0.5 eV on average, and was about as often too wide as too narrow.", "r²SCAN+U can choose the wrong magnetic order, or give one to a crystal that really has none."], "values": {"formation_energy_eV_per_atom": -2.492, "energy_above_hull_meV_per_atom": 0, "band_gap_eV": 2.82, "gap_is_direct": false, "least_direct_gap_eV": 2.93, "density_g_per_cm3": 3.52, "volume_Å3_per_atom": 12.28, "magnetic_order": "ferrimagnetic", "kind_of_order_is_decided_in_this_method": true, "net_moment_μB_per_formula_unit": 0.0, "dimensions_of_bonding": 3, "is_polar": false, "nearest_neighbours_Å": {"P–O": 1.5, "Fe–O": 1.95, "Sr–O": 2.49}, "neighbours": {"Sr": "8 O (6 at 2.49 to 2.74 and 2 at 3.14 Å) [2 more O at 3.41 Å]", "Fe1 and Fe2": "6 O at 1.95 to 2.10 Å [FeO₆ octahedron]", "P1 and P2": "4 O at 1.50 to 1.61 Å", "O1": "1 P at 1.50 Å, 1 Fe at 1.97 Å (P–O–Fe 158°) and 1 Sr at 3.14 Å", "O2, O3 and O7": "1 P at 1.53 to 1.54 Å, 1 Fe at 1.98 to 2.10 Å (P–O–Fe 123 to 130°) and 1 Sr at 2.49 to 2.74 Å", "O4": "2 P at 1.59 and 1.61 Å (133° apart)", "O5 and O6": "1 P at 1.50 to 1.51 Å and 1 Fe at 1.95 to 1.96 Å (P–O–Fe 134 to 144°)"}, "shortest_distances_of_other_pairs_Å": {"Sr–P": 3.38, "Sr–Fe": 3.67}, "lowest_mixture_of_other_formulas": [{"formula": "Fe4(P2O7)3", "space_group": "P2_1/c", "share_of_atoms": 0.738, "formation_energy_eV_per_atom": -2.243, "structure_is_from": "the Materials Project"}, {"formula": "Sr2P2O7", "space_group": "Pnma", "share_of_atoms": 0.262, "formation_energy_eV_per_atom": -3.117, "structure_is_from": "the Materials Project"}], "energy_above_that_mixture_meV_per_atom": -20}, "measured": ["Measured at 298 K: a = 4.795 Å, b = 7.108 Å, c = 7.830 Å, α = 89.83°, β = 87.59° and γ = 73.11° (Boutfessi et al., Acta Crystallographica C, 1995; COD 2003248). The relaxed volume is 1.1% larger. In the measured cell, the relaxed fractional coordinates put every atom within 0.03 Å of its measured place.", "Measured: volume 12.15 Å³/atom (298 K, diffraction)."], "structure": {"cell": {"a": 4.815, "b": 7.146, "c": 7.849, "alpha": 89.91, "beta": 87.62, "gamma": 72.87}, "sites": [["Sr", "1a", 0, 0, 0], ["Fe", "1b", 0, 0, 0.5], ["Fe", "1e", 0.5, 0.5, 0], ["P", "2i", 0.036, 0.3796, 0.2448], ["P", "2i", 0.3814, 0.2306, 0.7013], ["O", "2i", 0.0896, 0.1936, 0.3449], ["O", "2i", 0.112, 0.6474, 0.9198], ["O", "2i", 0.1793, 0.1005, 0.7078], ["O", "2i", 0.1899, 0.447, 0.6508], ["O", "2i", 0.3125, 0.4336, 0.2084], ["O", "2i", 0.3819, 0.8205, 0.4355], ["O", "2i", 0.4912, 0.2401, 0.8823]], "relaxed_in": "r²SCAN+U (U = 2.5 eV on Fe)", "before_relaxation": {"source": "a measured one from the Crystallography Open Database", "space_group": "P-1", "cell": {"a": 4.795, "b": 7.108, "c": 7.83, "alpha": 89.83, "beta": 87.59, "gamma": 73.11}, "sites": [["Sr", "1a", 0, 0, 0], ["Fe", "1b", 0, 0, 0.5], ["Fe", "1e", 0.5, 0.5, 0], ["P", "2i", 0.0346, 0.3797, 0.2454], ["P", "2i", 0.3816, 0.2307, 0.7012], ["O", "2i", 0.0887, 0.1938, 0.3457], ["O", "2i", 0.1156, 0.6478, 0.9182], ["O", "2i", 0.1801, 0.0993, 0.7067], ["O", "2i", 0.1896, 0.4469, 0.6496], ["O", "2i", 0.3114, 0.4347, 0.2077], ["O", "2i", 0.3792, 0.8196, 0.4337], ["O", "2i", 0.4876, 0.2412, 0.8831]]}}, "notes_on_the_results": {"notes": ["Through its 8 O, Sr shares edges with 4 Fe and 2 P, and corners with 4 P. Through its 6 O, each Fe shares edges with 2 Sr, and corners with 6 P. Through its 4 O, P1 shares an edge with 1 Sr, and corners with 3 Fe and 1 P (P–O–P 133°). Through its 4 O, P2 shares corners with 2 Sr, 3 Fe and 1 P (P–O–P 133°).", "The relaxed crystal is itself among the listed phases, one from the Materials Project, and the Materials Project or the COD lists a sample in its space group.", "Its opposed Fe moments are equal, as in an antiferromagnet, and it counts as ferrimagnetic only because no symmetry relates their sites.", "Occupations of the d shells' natural orbitals, out of 1 for each spin, with U = 2.5 eV on Fe: Fe1, majority 1.00, 0.99 × 4 and minority 0.22, 0.20, 0.10, 0.09, 0.08; Fe2, majority 1.00 × 2, 0.99 × 3 and minority 0.24, 0.22, 0.10, 0.08, 0.05.", "The band gap runs from the top of the valence bands at the zone-boundary point k = (0.5, 0, 0) in the spin of the negative moments to the bottom of the conduction bands at the zone-boundary point k = (0.5, 0.5, 0.5) in the other. The least direct gap within one spin lies at the zone-boundary point k = (0.5, 0.5, 0.5). Here k is in the reciprocal axes of the conventional cell."]}, "run_times": {"relaxation_and_ground_state": ["The learned potential PET-OMat, first guess at the structure, which DFT may not use (21 atoms): 14 s on 4 vCPUs (Intel Xeon).", "r²SCAN+U single point, 20 runs (spin-polarised): from 8 s (21 atoms, 45 k-points, light settings) to 32 s (42 atoms, 80 k-points) on 16 vCPUs (AMD EPYC), summing to 4.9 min.", "r²SCAN+U single point (21 atoms, 45 k-points, light settings): 14 s on 4 vCPUs (AMD EPYC).", "r²SCAN+U relaxation (21 atoms, 45 k-points, spin-polarised, 6 steps): 17 s on 16 vCPUs (AMD EPYC).", "r²SCAN+U single point with band energies, 2 runs (21 atoms, 160 k-points, spin-polarised): 33 s (bands at 51 k-points) and 50 s (bands at 156 k-points) on 16 vCPUs (AMD EPYC).", "Together these used 1.8 vCPU-hours."]}}